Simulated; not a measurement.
{"formula": "La2NiPdO6", "space_group": "P2_1/c", "property": "magnetic ground state among collinear orders", "method": {"name": "r²SCAN+U (U = 2.4 eV on Ni)", "program": "dft", "known_error": "On oxides and halides with a U in our tests, it told rightly whether a magnet has a net moment or is an antiferromagnet in 158 of 184, missed measured ordered moments by 0.3 μB on average, and gave an order to 10 of 11 that really have none. Its competing phases and elements may have used any of our builds. Put on one zero, their energies agreed within 0.13 meV per atom in nine of ten, but about one magnetic run in fifty ended in another state."}, "notes": ["The moments are spins alone, and a site's is that within a sphere whose radius is about 0.4 of its atom's shortest bond.", "In our tests on oxides of divalent Mn or Ni, the gap in r²SCAN with a U was mostly too narrow, by up to 1.8 eV."], "caution": "Some of these results are doubtful; see the notes after them.", "values": {"magnetic_order": "antiferromagnetic", "kind_of_order_is_decided_in_this_method": true, "net_moment_μB_per_formula_unit": 0.0, "site_moments_μB": {"Ni": [1.62, -1.62]}, "list_of_orders": [{"order": "the ground state's order (spins opposed in all of the Ni–Ni pairs at 5.56 Å, half at 5.58 Å and none at 5.62 Å)", "energy_meV_per_magnetic_atom": -18.5}, {"order": "spins opposed in none of the Ni–Ni pairs at 5.56 Å, half at 5.58 Å and all at 5.62 Å", "energy_meV_per_magnetic_atom": -10.6}, {"order": "spins opposed in none of the Ni–Ni pairs at 5.56 Å, half at 5.58 Å and none at 5.62 Å", "energy_meV_per_magnetic_atom": -5.6}, {"order": "spins opposed in all of the Ni–Ni pairs at 5.56 Å, half at 5.58 Å and all at 5.62 Å", "energy_meV_per_magnetic_atom": -1.5}, {"order": "parallel spins", "energy_meV_per_magnetic_atom": 0}]}, "structure": {"cell": {"a": 5.564, "b": 5.619, "c": 9.641, "beta": 125.22}, "sites": [["La", "4e", 0.2403, 0.0441, 0.7495], ["Ni", "2a", 0, 0, 0], ["Pd", "2d", 0.5, 0, 0.5], ["O", "4e", 0.167, 0.2079, 0.4559], ["O", "4e", 0.2488, 0.7116, 0.4555], ["O", "4e", 0.3342, 0.0171, 0.2516]], "relaxed_in": "r²SCAN+U (U = 2.4 eV on Ni)", "starting_structure": "a calculated one from the Alexandria database"}, "ground_state": {"method": "r²SCAN+U", "program": "dft", "energy_above_hull_meV_per_atom": 0}, "notes_on_the_results": {"notes": ["By their coarse meshes of k-points, the list's energies can be several meV off.", "Spins are opposed in 3/5 of the Ni–Ni pairs at 5.58 Å and in none at 5.62 Å. The spins form alternating (1 0 −2) layers, 4.5 Å apart.", "This is the lowest state found from nine collinear starts. The list's distances and energies, per Ni, are from rougher runs with fewer k-points, on the structure relaxed from parallel spins. With the two compared states relaxed and with the full k-points, this state lies 19.2 meV per Ni below parallel spins. The list leaves out further states, from −12.1 up."]}}